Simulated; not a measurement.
{"formula": "Rb2NaAlCl6", "space_group": "Fm-3m", "property": "band gap under pressure", "method": {"name": "r²SCAN+rVV10, from cells of slightly less and more volume with the shape and atoms relaxed, at 0 K", "program": "dft", "known_error": "In our tests of r²SCAN on nine mostly stiff crystals without moments, the gap's dE/d ln V was on average 1.0 eV from the measured one and its dE/dP 7 meV per GPa, though a soft crystal's error per GPa can be many times that."}, "notes": ["The remaining notes are on the crystal's structure and ground state.", "The gap of a halide in r²SCAN+rVV10 is typically 25 to 35% too narrow, by our tests."], "values": {"gap_slope_with_pressure_meV_per_GPa": 101, "gap_slope_with_log_volume_eV": -2.89, "least_direct_gap_slope_with_log_volume_eV": -2.89, "hydrostatic_bulk_modulus_GPa": 28.6}, "structure": {"cell": {"a": 10.018}, "sites": [["Rb", "8c", 0.25, 0.25, 0.25], ["Na", "4a", 0, 0, 0], ["Al", "4b", 0.5, 0.5, 0.5], ["Cl", "24e", 0.2679, 0, 0]], "relaxed_in": "r²SCAN+rVV10", "starting_structure": "a calculated one from the Materials Project"}, "ground_state": {"method": "r²SCAN+rVV10", "program": "dft", "energy_above_hull_meV_per_atom": 0, "band_gap_eV": 5.02, "magnetic_order": "none"}, "notes_on_the_results": {"notes": ["With 2% less and more volume (steps of 0.02 in ln V), and the shape and atoms relaxed, the pressure changes by +0.61 and −0.54 GPa, which is a bulk modulus of 28.6 GPa.", "The r²SCAN+rVV10 gap changes by +58 meV when squeezed and by −57 meV when stretched, so dE/d ln V is −2.89 eV and dE/dP is 101.2 meV per GPa.", "The gap stays direct, so the least direct gap has nearly the same slope."]}, "run_times": {"this_property": ["r²SCAN+rVV10 relaxation in a fixed cell, 3 runs (10 atoms, 6×6×6 k-mesh): from 8 s (1 step) to 11 s (3 steps) on 16 vCPUs (Intel Xeon), summing to 29 s.", "r²SCAN+rVV10 single point with band energies, 3 runs (10 atoms, 4×4×4 k-mesh, bands at 8 k-points): 6 to 9 s each on 4 vCPUs (Intel Xeon), summing to 22 s.", "Together these used 9.2 vCPU-minutes."]}}